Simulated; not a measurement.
{"formula": "K3ScTe3", "space_group": "C2/m", "property": "Bader charges", "method": {"name": "r²SCAN+rVV10, with Bader's analysis of the density", "program": "our DFT code", "known_error": "In our tests on over 100 crystals, our DFT code's and VASP's mean charges of an element differed by 0.01 e in the median, and by about 0.3 e at most, in perchlorates, where our DFT code's match a calculation with all the electrons."}, "notes": ["A Bader charge is not an oxidation state: in a salt it's usually smaller, and in an alloy it also counts how the atoms share the space.", "Our own script averages the atoms' charges, and gives any maximum of the density on a bond between two like atoms of a non-metal or metalloid to those atoms.", "The values leave out spin–orbit coupling.", "The remaining notes are on the crystal's structure and ground state.", "The gap in r²SCAN+rVV10 is typically 20 to 30% too narrow, by our tests."], "structure": {"cell": {"a": 9.55, "b": 14.431, "c": 8.451, "beta": 100.15}, "sites": [["K", "4g", 0, 0.1726, 0], ["K", "4h", 0, 0.2438, 0.5], ["K", "4i", 0.3963, 0, 0.1363], ["Sc", "4i", 0.1749, 0, 0.646], ["Te", "4i", 0.109, 0, 0.3074], ["Te", "8j", 0.1941, 0.3445, 0.2199]], "relaxed_in": "r²SCAN+rVV10", "starting_structure": "a calculated one from the Alexandria database"}, "values": {"mean_charges_e": {"K": 0.81, "Sc": 1.64, "Te": -1.35}, "mean_basin_volumes_Å3": {"K": 24.2, "Sc": 13.3, "Te": 63.7}}, "ground_state": {"method": "r²SCAN+rVV10", "program": "our DFT code", "energy_above_hull_meV_per_atom": 38, "magnetic_order": "none"}, "notes_on_the_results": {"notes": ["The basins leave out 3% of the cell, where the density is under 0.001 electrons per bohr³."]}, "run_times": {"this_property": ["Our DFT code, r²SCAN+rVV10 single point with Bader charges (14 atoms, 80 k-points): 34 s on 16 vCPUs (Intel Xeon)."]}}